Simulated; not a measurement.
{"formula": "Ag2MgSiSe3S", "space_group": "Cm", "property": "point defect", "of": {"defect": "Se vacancy", "site": ["Se", "2a", 0.6573, 0, 0.2548]}, "method": {"name": "r²SCAN supercell at one k-point, searched from several starting structures in PBEsol, corrected for its size, and set against HSE06's band edges", "program": "VASP 6.6.1, with our DFT code for the band edges and the permittivity, and pydefect 0.10.1 for the correction", "known_error": "Seven anion vacancies' levels were 0.6 eV from measured ones on average; formation energies were 0.5 eV off for Schottky and Frenkel pairs, nearly all in halides, and a like calculation of neutral oxygen vacancies was 0.8 eV off."}, "notes": ["Only the nearest neighbours are listed, so longer bonds may be left out.", "The remaining notes are on the crystal's structure and ground state.", "r²SCAN puts Cu's and Ag's filled d levels too high, so such a compound's gap is typically 0.6 to 1.1 eV too narrow, and can close."], "caution": "Some of these results are doubtful; see the notes after them.", "values": {"host_band_gap_eV": 1.9, "stable_charges": [2, 0, -1], "transition_levels": [{"charges": "+2/0", "above_valence_band_eV": 0.45, "below_conduction_band_eV": 1.46}, {"charges": "0/-1", "above_valence_band_eV": 1.44, "below_conduction_band_eV": 0.47}], "formation_energy_with_fermi_level_at_valence_band_top_eV": {"+2": 1.03, "+1": 1.74, "0": 1.93, "-1": 3.37, "-2": 5.27}, "formation_energy_with_fermi_level_in_mid_gap_eV": 1.93, "growth_for_these_energies": {"favours_the_defect": "most", "chemical_potentials_from_elements_at_0_K_eV": {"Se": -0.54}, "in_equilibrium_with": ["the phases into which the crystal would decompose, in its place", "elemental Ag", "solid Ag₈SiSe₆ from Alexandria", "solid SiSe₂ (structure by analogy)"]}, "opposite_growth": {"chemical_potentials_from_elements_at_0_K_eV": {"Se": 0.0}, "in_equilibrium_with": ["the phases into which the crystal would decompose, in its place", "elemental Se"], "adds_to_formation_energy_eV": 0.54}, "unpaired_electrons": {"+2": 0, "0": 0, "-1": 1}, "capture_of_a_carrier": {"charge_before": 2, "captures": "electron", "zero_phonon_line_eV": 1.2, "relaxation_energy_eV": 0.84, "mean_phonon_energy_meV": 14, "huang_rhys_factor": 59.3, "classical_barrier_to_nonradiative_capture_eV": 0.04, "emission_peak_if_radiative_eV": null, "emission_width_at_300_K_eV": null}}, "structure": {"cell": {"a": 7.998, "b": 8.095, "c": 7.183, "beta": 123.52}, "sites": [["Ag", "4b", 0, 0.2327, 0], ["Mg", "2a", 0.4898, 0, 0.482], ["Si", "2a", 1.0006, 0, 0.4858], ["Se", "2a", 0.6573, 0, 0.2548], ["Se", "4b", 0.1082, 0.2273, 0.7121], ["S", "2a", 0.1167, 0, 0.2787]], "relaxed_in": "r²SCAN", "starting_structure": "a calculated one from the Open Quantum Materials Database"}, "ground_state": {"method": "r²SCAN", "program": "our DFT code", "energy_above_hull_meV_per_atom": 54, "magnetic_order": "none"}, "notes_on_the_results": {"notes": ["Charges from +2 to −2 were calculated, in a supercell of 48 atoms whose images lie 10.8 Å apart. There, at one mean-value k-point, away from Γ, VASP relaxed 15 defect structures with PBEsol, and then, with r²SCAN, the best at each charge that the defect held. A relaxation stops, often at its first step in the second functional, once it is predicted to gain under 4 meV more in the first or 8 meV in the second, and that gain is counted. One that runs out of steps may have up to 50 meV left. The size correction (after Kumagai and Oba) uses a static permittivity of 8.3 to 8.6 by axis. Of two sites it is on the one that is lowest at a charge of +2, by 0.14 eV in PBEsol. Its other charges were started only there, and on another site its levels may differ.", "Aligned by the mean electrostatic potential, HSE06's valence-band top lies 0.41 eV below r²SCAN's, and its conduction-band bottom 0.16 eV above r²SCAN's, whose gap is 1.34 eV with the supercell's settings. Unless it is said below, a deep level stays put while those edges move, so its depth changes by that edge's shift.", "The level (+2/0) takes more than one electron at once (negative U), and there the charge +1 lies 0.26 eV higher.", "At a charge of +2, one Mg atom nearby moves 1.3 Å away from the site, and then has 1 S at 2.40 Å and 2 Se at 2.56 Å. At a charge of 0, one Ag atom nearby moves 1.9 Å towards the site, and then has 1 Si at 2.52 Å, 1 S at 2.52 Å and 1 Ag at 2.70 Å, while one other Ag atom moves 1.9 Å towards the site. At a charge of −1, with one unpaired electron and 49% of the atoms' spin on one Si and two Ag, one Ag atom nearby moves 1.9 Å towards the site, and then has 1 Si at 2.50 Å, 1 S at 2.68 Å, 1 Ag at 2.72 Å and 1 Mg at 2.84 Å, while one other Ag atom moves 1.2 Å towards the site.", "These energies put the crystal 54 meV per atom above its competing phases of other formulas, so it is taken as level with them, which narrows the chemical potentials' range or fixes them.", "At a charge of +2 the defect can capture an electron from the conduction-band bottom, which frees 1.20 eV. The atoms then move, by 7.7 amu^½ Å in mass-weighted distance, and give 0.84 eV to phonons, so the emission peaks at 0.36 eV. Of that relaxation, 0.10 eV is the correction for the cell's size, mostly for the ions' polarisation beyond it. The motion and its forces are only those within the cell. By the forces that set off that motion, the phonons' mean energy is 14 meV, and so the Huang–Rhys factor is 59. That makes the band 0.26 eV wide at half its height in the cold, and 0.50 eV at 300 K. The two states' parabolas cross 0.04 eV up, which is the classical barrier to capture without light. Any error in HSE06's gap passes into these energies. This capture is at the level (+2/+1), 0.71 eV above the valence-band top and 1.20 eV below the conduction-band bottom. That isn't among the levels above, since the state at a charge of +1 misses being stable by 0.26 eV where it comes nearest. In that state, with one unpaired electron and 36% of the atoms' spin on one Si, one Mg atom nearby moves 1.6 Å away from the site, and then has 1 S at 2.43 Å and 2 Se at 2.60 Å. Stiff modes rule the phonons' mean energy, so the Huang–Rhys factor is a lower bound. By these energies so much of what the capture frees goes to phonons that it would hardly give light, so its peak and width are only for information. In our tests in GaN, this method's emission peaks were 0.15 to 0.9 eV too low.", "No growth is in equilibrium with so unstable a crystal. Its own atoms' chemical potentials are on average 0.05 eV higher than those that are used, and one element's may be many times that, which would shift the formation energies, but not the levels."]}, "run_times": {"this_property": ["Our DFT code, r²SCAN single point (8 atoms, 60 k-points): 12 s on 4 vCPUs (AMD EPYC).", "Our DFT code, HSE06 single point with band energies (8 atoms, 75 k-points, bands at 1 k-point): 1.7 min on 16 vCPUs (AMD EPYC).", "Our DFT code, r²SCAN single point with band energies (8 atoms, 100 k-points, bands at 4 k-points): 18 s on 4 vCPUs (AMD EPYC).", "Our DFT code, r²SCAN DFPT Γ-point phonons, permittivity and Born charges with their ground state (8 atoms, 128 k-points, further k-points of its own for the field's response): 88 s on 16 vCPUs (AMD EPYC).", "pydefect, finite-size charge corrections, 18 runs: 2 s each on 4 vCPUs, summing to 36 s.", "Its runs, timed or not, include those on the perfect crystal, and any on an element, but not those behind its hull of competing phases."]}}